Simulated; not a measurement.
{"formula": "Y2Si3O3N4", "space_group": "P-42_1m", "property": "Seebeck coefficient against doping and temperature", "of": {"carriers": "electrons"}, "method": {"name": "Boltzmann equation at a constant relaxation time, on HSE06's bands with spin–orbit coupling, as our own script fitted them to its levels and r²SCAN's", "program": "The DFT code and BoltzTraP2 26.3.1", "known_error": "In our only tests with gaps over 1 eV in r²SCAN, on three oxides and TiCoSb, whose gaps reach 2.2 eV, it fell short of all 14 measured coefficients, typically by a third."}, "notes": ["BoltzTraP2 interpolated the bands from 88 k-points that symmetry leaves distinct, and misses further points near the edges by about 2 meV.", "Each mass is that of one parabolic band with as many electrons and the same conductivity or Seebeck coefficient.", "The values without an axis are for grains of all orientations side by side.", "While one sign of carrier conducts, the coefficient depends on how the relaxation time changes with energy, and not on its length. The second set of values has scattering in proportion to the density of states, which in doped crystals missed measurements by more, nearly always falling short, and sometimes had the wrong sign.", "The highest power factor is sought among the dopings of 10¹⁷ to 10²¹ per cm³ that give the coefficient the carriers' own sign, and leave the Fermi level within 0.5 eV of the gap.", "Doping only moves the Fermi level in the static crystal's bands, which is crude at 10²¹ per cm³. Phonon drag and polarons are left out, and whether the crystal can be so doped or so heated isn't calculated.", "The remaining notes are on the crystal's structure and ground state.", "The gap in r²SCAN is typically 20 to 30% too narrow, by our tests."], "values": {"net_doping_per_cm3": [1e+18, 1e+19, 1e+20, 1e+21], "seebeck_coefficient_microvolt_per_K": {"300 K": [-437, -244, -87, -21], "600 K": [-529, -333, -152, -43], "900 K": [-585, -387, -200, -68]}, "seebeck_coefficient_with_scattering_by_density_of_states_microvolt_per_K": {"300 K": [-385, -196, -55, 2], "600 K": [-475, -279, -104, 5], "900 K": [-526, -329, -143, -1]}, "seebeck_coefficient_by_axis_microvolt_per_K": {"a": {"300 K": [-436, -243, -86, -17], "600 K": [-527, -331, -150, -31], "900 K": [-580, -382, -194, -47]}, "c": {"300 K": [-439, -246, -90, -27], "600 K": [-534, -337, -158, -61], "900 K": [-595, -398, -212, -100]}}, "conductivity_over_relaxation_time_1e18_per_ohm_m_s": {"300 K": [0.042, 0.42, 3.9, 27], "600 K": [0.039, 0.39, 3.7, 25], "900 K": [0.036, 0.36, 3.4, 23]}, "conductivity_over_relaxation_time_by_axis_1e18_per_ohm_m_s": {"a": {"300 K": [0.044, 0.43, 4.0, 25], "600 K": [0.04, 0.4, 3.8, 24], "900 K": [0.037, 0.36, 3.5, 21]}, "c": {"300 K": [0.038, 0.38, 3.6, 29], "600 K": [0.036, 0.36, 3.5, 29], "900 K": [0.035, 0.35, 3.4, 28]}}, "fermi_level_above_the_conduction_band_bottom_eV": {"300 K": [-0.07, 0.0, 0.11, 0.45], "600 K": [-0.19, -0.07, 0.09, 0.43], "900 K": [-0.34, -0.15, 0.05, 0.4]}, "conductivity_mass_in_electron_masses": {"300 K": [0.67, 0.68, 0.72, 1.1], "600 K": [0.72, 0.72, 0.76, 1.1], "900 K": [0.78, 0.79, 0.82, 1.2]}, "seebeck_mass_in_electron_masses": {"300 K": [0.65, 0.65, 0.66, 0.69], "600 K": [0.66, 0.66, 0.67, 0.71], "900 K": [0.68, 0.68, 0.69, 0.78]}, "highest_power_factor_over_relaxation_time_1e10_W_per_m_K2_s": {"300 K": 3.2, "600 K": 8.6, "900 K": 15}, "doping_at_that_power_factor_per_cm3": {"300 K": 4e+19, "600 K": 1e+20, "900 K": 2e+20}, "seebeck_coefficient_at_that_power_factor_microvolt_per_K": {"300 K": -136, "600 K": -139, "900 K": -145}, "gap_of_these_bands_eV": 4.1}, "structure": {"cell": {"a": 7.591, "c": 4.903}, "sites": [["Y", "4e", 0.1702, 0.6702, 0.4965], ["Si", "2a", 0, 0, 0], ["Si", "4e", 0.3551, 0.8551, 0.0549], ["O", "2c", 0, 0.5, 0.8165], ["O", "4e", 0.3688, 0.8688, 0.7218], ["N", "8f", 0.0766, 0.1677, 0.7928]], "relaxed_in": "r²SCAN", "starting_structure": "a calculated one from the Materials Project"}, "ground_state": {"method": "r²SCAN", "program": "dft", "energy_above_hull_meV_per_atom": 26, "magnetic_order": "none"}, "notes_on_the_results": {"notes": ["The bands are r²SCAN's, corrected by a fit to HSE06's own levels at 37 k-points. Near the edges the fit misses a point that is left out of it by about 1 meV, on average.", "The bands have a gap of 4.10 eV, against a gap of 3.28 eV in r²SCAN with spin–orbit coupling.", "Within 0.3 eV of their bottom, the conduction bands have minima at Γ (one valley)."]}, "run_times": {"this_property": ["r²SCAN+SOC single point with band energies, 5 runs (24 atoms, 45 k-points): from 20 s (bands at 5 k-points) to 1.7 min (bands at 96 k-points) on 16 vCPUs (Intel Xeon), summing to 3.4 min.", "Gaussian-process model of a hybrid's correction to the bands, 3 runs: 1 to 2 s each on 4 vCPUs (Intel Xeon), summing to 4 s.", "HSE06+SOC single point with band energies, 2 runs (24 atoms, 16 k-points, light settings): 8.0 min (bands at 12 k-points) and 12 min (bands at 18 k-points) on 16 vCPUs (Intel Xeon).", "BoltzTraP2, band interpolation and Boltzmann transport (24 atoms, 20 bands, 88 irreducible k-points): 4 s on 4 vCPUs (Intel Xeon).", "BoltzTraP2, band interpolation and search for valleys (24 atoms, 20 bands, 88 irreducible k-points): 2 s on 4 vCPUs (Intel Xeon).", "Together these used 6.3 vCPU-hours."]}}